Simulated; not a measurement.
{"fragment": "Cl", "formula": "Cl", "covered_by": "Cl*, 7 in the cell, or 6.8 a nm²", "face": "Ir(111)", "about": "Part of a network of reactions for the thermal atomic layer deposition of Ir on itself. The slab was cut from the crystal at rev-vdW-DF2's lattice (a = 3.859 Å), and is 11.1 Å thick, with its lowest 67% of atoms held. In rev-vdW-DF2's tests of this slab with Cl, CO and an adatom, a finer k-mesh than the energies' moved an energy of adsorption by up to 0.02 eV (1.0%), a wider cell (where the site was the same) by 0.05 eV (2.3%), and more held layers by 0.06 eV (2.9%), where the percentages are of those energies' mean size.", "method": "Plane-wave PAW DFT in our DFT code. rev-vdW-DF2 made the structures and vibrations, from starts that learned potentials proposed, and r²SCAN+rVV10, optB88-vdW and RPBE are single points on those structures. optB88-vdW is close kin to rev-vdW-DF2, so their agreement shows little. RPBE has no dispersion, so it binds large fragments too weakly, to the slab and to each other. A star marks what is adsorbed. Energies are electronic, with no zero-point energy unless they say so. PET-MAD ran with D3 dispersion. The slab is Ir96, with its lowest 64 atoms held, in a cell of 1.03 nm² by 27.5 Å, with a dipole correction. Its k-mesh is 2×2 shifted for structures and 3×3 shifted for energies, which are extrapolated from a Gaussian smearing of 0.2 eV. Each energy had a search for lower electronic states. rev-vdW-DF2's also tested for a magnet, and the other methods have spin only where it found one. In a bond or a structure the slab's atoms are marked (s) and the layer's (l), and z is from the slab's highest atom under the layer alone. Atoms count as bonded within 1.22 times the sum of their covalent radii plus 0.1 Å, and hollows of different stacking aren't told apart. Wavenumbers are with the slab held still, so by the reduced mass the stretch of a bond to one of its atoms is too low, by up to about half where that atom is much the lighter. The layer is held still too, so the stretch of a heavy atom's bond to one of its light atoms can be several times too low. The layer's copies are spectators, and whatever the equation names is added to them. Every structure has that same count, which stay whole on the slab but are arranged anew, and its energy is taken against the layer alone, as its own search arranged it, which needn't be the lowest way. What is added can squeeze the spectators into the rest of a small cell, which can cost more than on a wide face at this coverage. Only a metal atom that is added, bare or in a complex, may bond to spectators, and not if one of its ligands is their like. Any other bond to one counts as another species, and so as another step. Whether such a layer would form, or last at a process's temperature, isn't tested here.", "the_layer_alone_in_rev-vdW-DF2": {"copies_by_their_bonds": {"Cl to 2 Ir": 4, "Cl to 3 Ir": 2, "Cl to 1 Ir": 1}}, "known_errors": ["Against 9 binding energies of H, O and small molecules on Ru, Rh and Ir, derived from measurements, the mean absolute error was 0.33 eV (29% of the mean size) in rev-vdW-DF2, 0.49 (43%) in r²SCAN+rVV10, 0.33 (29%) in optB88-vdW and 0.29 (25%) in RPBE. In rev-vdW-DF2, all of them were too strong. RPBE's error is mostly that of NH₃ and two alkanes, which it binds too weakly or not at all. In rev-vdW-DF2, 7 differences between them of over 0.2 eV (0.61 on average) were 25% off, and 100% had the right sign. So rev-vdW-DF2 missed our pass mark (0.2 eV and 25%, with differences under 50% off and 85% right in sign). Trends between faces are barely tested. No measured case had a halogen, a precursor or a large ligand, or was on Mo or a compound.", "That check is of clean faces. Among spectators only two values were checked, water's binding among O on Ru and CO's barrier to burning among O on Rh (with 0.44 of a layer, against the measured 0.5), and the mean absolute error was 0.18 eV (20% of the mean size) in rev-vdW-DF2, 0.33 (37%) in r²SCAN+rVV10, 0.18 (21%) in optB88-vdW and 0.27 (30%) in RPBE. These are too few for a pass.", "A lower arrangement may exist. A fragment that is no step's reactant has seldom had such a start.", "Of 161 random states and tops on covered faces, a search twice as long from another seed found one lower by over 0.1 eV for 29 (18%), by 1.12 eV at most, and only a higher one for 25. It found one for 1 of the 2 that had none.", "In 14 random cases with no spin in the narrower cells, VASP's r²SCAN+rVV10 gave the saddles' heights over their two ends within 0.008 eV of this program's on average (1.0% of their mean size), and 0.04 eV at worst."], "search": "The learned potential PET-MAD relaxed 56 starts, and then 32 changes to the lowest. Another learned potential relaxed the lowest again. DFT relaxed 4 of the proposed structures.", "reaction": "Cl(g) → Cl*", "its_energy_eV": {"covered": {"rev-vdW-DF2": -2.97, "r²SCAN+rVV10": -3.02, "optB88-vdW": -2.94, "RPBE": -2.28, "range": "0.74 eV, 26% of their mean size (0.08 eV without RPBE)", "signs": "agree"}, "clean": {"rev-vdW-DF2": -3.22, "r²SCAN+rVV10": -3.4, "optB88-vdW": -3.12, "RPBE": -2.56}}, "rise_from_the_clean_face_eV": {"rev-vdW-DF2": 0.26, "r²SCAN+rVV10": 0.38, "optB88-vdW": 0.18, "RPBE": 0.29, "range": "0.20 eV, 72% of their mean size (0.20 eV without RPBE)", "signs": "agree"}, "in_rev-vdW-DF2": {"bonded": "Cl to 1 Ir", "bonded_on_the_clean_face": "Cl to 3 Ir", "bonds_to_the_slab_Å": {"Cl1–Ir(s)": [2.33]}, "bader_charge_e": -0.38, "work_function_eV": {"the_layer_alone": 5.58, "with_it": 6.0}, "wavenumbers_cm-1": "88 110 287", "to_the_nearest_spectators_Å": ["Cl1–Cl(l) 3.33", "Cl1–Cl(l) 3.33", "Cl1–Cl(l) 3.99"], "structure_Å": "Cl1 0.00 0.00 2.29; Ir(s) -0.19 -0.12 -0.03; Cl(l) -0.24 -3.29 1.81; Cl(l) -2.97 1.44 1.81; Cl(l) 3.85 -0.93 1.81"}, "run_times": ["a search for a fragment's layers with the learned potential PET-MAD (112 atoms): 2,053 s on 16 vCPUs (AMD EPYC).", "anneals by molecular dynamics, and relaxations with a learned potential, and not DFT, 2 runs (103 to 104 atoms): 101 to 109 s each on one shared H100.", "relaxations with a learned potential, and not DFT, 3 runs (103 to 104 atoms): 1 s each on one shared H100.", "rev-vdW-DF2 relaxation of a slab in our DFT code, 12 runs (103 to 104 atoms): 65 to 482 s each on 16 vCPUs (AMD EPYC, Intel Xeon).", "rev-vdW-DF2 single point on a slab in our DFT code, with a search for lower electronic states, 5 runs (103 to 104 atoms): 83 to 456 s each on 16 vCPUs (AMD EPYC, Intel Xeon).", "a search for a fragment's poses with the learned potential PET-MAD (97 atoms): 55 s on 16 vCPUs (AMD EPYC).", "a search for a fragment's poses among spectators with the learned potential PET-MAD (104 atoms): 211 s on 16 vCPUs (Intel Xeon).", "r²SCAN+rVV10 single point on a slab in our DFT code, with a search for lower electronic states, 2 runs (103 to 104 atoms): 203 to 254 s each on 16 vCPUs (AMD EPYC).", "optB88-vdW single point on a slab in our DFT code, with a search for lower electronic states, 2 runs (103 to 104 atoms): 69 to 101 s each on 16 vCPUs (AMD EPYC, Intel Xeon).", "RPBE single point on a slab in our DFT code, with a search for lower electronic states, 2 runs (103 to 104 atoms): 46 to 70 s each on 16 vCPUs (AMD EPYC).", "rev-vdW-DF2 force constants of an adsorbate by finite differences in our DFT code (104 atoms): 169 s on 16 vCPUs (AMD EPYC)."]}